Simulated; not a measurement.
{"material": "amorphous SiO₂/largely crystalline HfO₂ with an oxide layer of 50% Be and 50% V, at 10.9×10¹⁴ cations/cm²", "family": "thinner and thicker dipole layers between amorphous silica and largely crystalline hafnia", "design": {"dopant": "V", "codopant": "Be", "share": 50, "cations": 12}, "added_cations_1e14_per_cm2": {"Be": 5.44, "V": 5.44}, "method": "Learned potentials made this structure. NEP89 quenched the two films, and PET-MAD relaxed them, and then, with every mass set to 25 u, melted the middle of the stack at 5000 K, held it at 3200 K for 4.5 ps, cooled it to 1400 K in 9 ps and then to 100 K, and relaxed it. r²SCAN at 500 eV (PAW, Γ point, dipole correction) then relaxed it for up to 12 steps, towards 0.12 eV/Å. Atoms tagged 0 stayed where the potentials put them, and those tagged 2 moved as one body. The undoped stacks' and crystalline oxides' values were calculated beforehand in the DFT code, with the same PAW files. A threshold shift is the vacuum step of a blank, which is the same stack with a layer of HfO₂, less this stack's. The blank's layer has as many cations as this one. What HSE06 adds to the blank is taken from a blank with eight. No cell was tested for whether bonds still join the silica to the hafnia.", "check_against_measurements": "At this dose the method failed its check. With La, Al and Y, mean shifts from the blank were 0.37 V off, where predicting no shift gives 0.29, though the three came out in the measured order. From the stack with no layer, which wasn't the check's zero, they were 0.20 V off. The measured values were interpolated or scaled from other doses, and the other elements and quantities are unchecked at this one. No measured shift was compared for Be. No measured shift was compared for V.", "limits": "There is no silicon channel, gate metal or fixed charge, and the layer was put at the interface by hand. The potentials have no explicit long-range electrostatics. PET-MAD's energies favour large dipoles more than r²SCAN's do, so it probably exaggerates differences between layers. The slab's free faces can set its gap. The melt's height is fixed by an assumed volume for each oxide, which the added thickness mostly repeats.", "note": "This is one small glass. Its step scatters from glass to glass by 0.6 to 1.2 V, depending on the layer, so only the mean of many is a prediction. A state's shares are as the DFT code divides it among the atoms, and another division would give other shares.", "zero_of_the_shifts": "The blank only adds HfO₂ to HfO₂, which should shift nothing, yet its vacuum step lies 0.41 ± 0.05 V from that of the stack with no layer, for an unknown cause. So the zero of these shifts is unsure by about that much, and those from the blank were mostly more negative than the measured ones. This layer's mean shift is negative from the blank and positive from the stack with no layer, so the calculation doesn't show which way it moves a threshold.", "threshold_shift_of_all_cells_V": {"mean": -0.042, "standard_error": 0.078, "cells": 124, "mean_from_the_stack_with_no_layer": 0.357}, "r2SCAN": {"vacuum_step_hafnia_less_silica_eV": -2.034, "slab_gap_eV": 1.0, "highest_filled_state_shares": {"O": 0.94, "Si": 0.03, "Hf": 0.0, "V": 0.0, "Be": 0.03}, "lowest_empty_state_shares": {"O": 0.24, "Si": 0.0, "Hf": 0.03, "V": 0.73, "Be": 0.0}, "threshold_shift_V": 0.977, "largest_force_left_eV_per_angstrom": 0.077, "dopants": {"Be": {"effective_coordination_number": 3.02, "oxygen_bond_angstrom": 1.578, "share_of_its_oxygens_on_Si": 0.59, "share_of_its_oxygens_on_Hf": 0.24}, "V": {"effective_coordination_number": 3.93, "oxygen_bond_angstrom": 1.735, "share_of_its_oxygens_on_Si": 0.25, "share_of_its_oxygens_on_Hf": 0.5}}, "Si_O_Si_bridges": 40, "oxygens_on_one_Si": 16, "O_O_bonds": 0}, "structure_from_the_learned_potentials": {"cell_angstrom": [10.5, 10.5, 30.0], "elements": "O Si O O Si O O O Si O O O Si Si O O Si O O Si Si Si O O O O O O O Si Si O O Si O Si Si O Si O O O O O O O Si O O Si O Si O Si O Si O O O Si O O O Si O O Si Si O O O O O O Hf O O Hf O Hf O Hf O O Hf O O O O O O Hf O O Hf Hf O O Hf O Hf O O O O O O Hf Hf Hf O Hf O Hf Hf O Hf O O O O Hf O O O Hf Hf O O Hf O O O Hf O O Hf O O O Hf O O O V O V O O O O O Be V O Be O O O Be Be V V O O O V Be O O O O O O O O Be", "tags": "111010011110011110000000011011011100110100001000111110100110100100001011222122221211212122112121111122112111112221121122112212211222121112221221111111111111111111111111111111111", "positions_angstrom": [[0.791, 9.08, 13.946], [9.68, 9.252, 13.932], [5.954, 6.127, 9.299], [5.727, 4.44, 7.44], [4.081, 8.553, 11.609], [9.86, 3.636, 6.041], [4.069, 10.345, 7.779], [9.407, 9.26, 10.674], [1.848, 2.834, 13.475], [6.863, 3.663, 9.742], [5.24, 8.111, 12.705], [3.89, 1.062, 5.437], [5.192, 7.603, 6.225], [5.856, 1.78, 13.57], [0.916, 4.851, 10.24], [3.109, 5.972, 9.414], [1.48, 6.147, 9.464], [2.062, 2.992, 5.789], [9.553, 6.292, 6.199], [6.739, 4.906, 8.598], [4.602, 10.347, 6.234], [10.162, 10.208, 6.666], [0.714, 2.523, 7.977], [4.682, 3.587, 5.352], [3.867, 2.398, 7.695], [7.572, 7.586, 17.313], [2.908, 1.822, 12.697], [0.279, 1.008, 5.869], [8.938, 2.376, 8.902], [9.651, 7.791, 10.119], [3.622, 2.554, 6.076], [0.747, 7.401, 10.237], [7.765, 5.586, 13.503], [8.916, 6.457, 12.64], [6.201, 0.14, 6.401], [4.479, 6.776, 9.068], [2.208, 8.292, 13.785], [10.457, 1.14, 10.582], [4.22, 1.172, 8.721], [3.354, 1.497, 10.052], [7.399, 4.626, 5.464], [4.439, 8.884, 5.527], [8.222, 4.952, 7.912], [5.248, 6.187, 5.43], [5.782, 1.159, 9.315], [1.017, 6.368, 7.906], [5.783, 4.693, 5.848], [9.318, 7.638, 8.534], [2.204, 6.882, 14.476], [0.035, 4.396, 11.551], [1.107, 5.184, 16.161], [3.856, 1.246, 11.578], [2.524, 4.161, 14.085], [8.778, 4.847, 6.365], [10.159, 7.925, 17.546], [7.301, 9.563, 6.904], [8.658, 9.953, 6.125], [0.845, 3.242, 12.284], [2.638, 8.126, 12.196], [10.303, 7.266, 7.29], [0.082, 2.764, 16.912], [10.142, 0.188, 8.221], [4.367, 7.405, 7.595], [9.237, 0.246, 11.267], [7.586, 9.566, 8.507], [0.325, 8.695, 6.636], [10.347, 1.604, 8.988], [0.586, 2.57, 6.361], [9.09, 3.933, 11.1], [6.732, 8.081, 6.502], [6.132, 0.203, 13.771], [4.436, 8.01, 10.15], [8.825, 9.469, 22.633], [5.325, 6.746, 22.832], [1.826, 8.22, 24.218], [7.265, 0.086, 20.924], [3.567, 1.825, 24.642], [0.072, 0.384, 23.112], [5.318, 4.217, 22.636], [0.072, 5.633, 23.119], [1.609, 2.2, 19.345], [5.327, 8.22, 24.223], [7.06, 5.323, 20.895], [8.599, 4.108, 15.822], [7.073, 0.382, 23.119], [0.941, 0.212, 16.477], [7.071, 1.822, 24.647], [2.898, 3.572, 17.046], [0.075, 9.516, 24.585], [1.823, 6.746, 22.83], [10.213, 4.576, 18.476], [8.885, 3.921, 20.496], [1.822, 1.496, 22.826], [6.955, 8.064, 20.689], [8.819, 2.969, 24.223], [1.804, 9.21, 20.535], [3.54, 0.152, 20.996], [5.823, 8.451, 15.34], [4.656, 2.845, 16.592], [1.89, 7.652, 19.092], [1.82, 2.968, 24.219], [7.078, 9.516, 24.595], [0.021, 2.861, 21.09], [0.1, 5.356, 20.941], [3.575, 7.076, 24.642], [2.307, 10.233, 18.84], [3.672, 2.874, 20.674], [5.387, 3.978, 20.45], [7.111, 1.256, 19.216], [3.588, 6.625, 19.442], [0.072, 1.821, 24.643], [3.573, 5.633, 23.117], [8.824, 6.746, 22.831], [3.577, 1.35, 19.312], [1.79, 3.834, 20.594], [8.822, 1.499, 22.83], [0.21, 6.569, 19.256], [9.013, 7.864, 13.417], [3.577, 9.518, 24.594], [0.076, 7.074, 24.646], [2.807, 8.699, 16.735], [8.787, 9.016, 20.536], [5.33, 9.467, 22.637], [5.323, 1.495, 22.833], [9.134, 2.207, 19.195], [8.826, 8.22, 24.22], [7.072, 5.632, 23.12], [3.722, 1.06, 17.118], [0.115, 8.11, 20.753], [3.572, 0.382, 23.116], [7.063, 4.264, 24.597], [1.829, 9.467, 22.632], [3.568, 8.094, 20.881], [5.319, 2.97, 24.222], [0.095, 0.171, 20.78], [8.425, 9.862, 18.584], [5.279, 9.207, 20.534], [8.814, 4.219, 22.639], [7.077, 7.072, 24.648], [1.82, 4.217, 22.636], [6.865, 6.618, 19.147], [0.065, 4.264, 24.593], [3.568, 4.267, 24.594], [3.565, 5.366, 21.01], [2.452, 10.207, 17.057], [8.799, 7.044, 19.558], [7.36, 4.311, 14.673], [5.378, 0.149, 19.145], [10.305, 5.607, 12.669], [5.992, 4.371, 15.655], [7.61, 2.085, 17.251], [1.095, 1.979, 14.576], [6.475, 2.143, 10.385], [8.767, 3.308, 17.539], [9.035, 9.409, 15.469], [2.004, 5.434, 14.689], [8.699, 6.813, 11.049], [4.825, 2.163, 14.751], [4.162, 10.175, 11.622], [7.118, 0.187, 9.4], [8.459, 3.402, 9.863], [5.185, 9.192, 14.109], [8.784, 8.744, 17.135], [3.428, 9.328, 14.315], [9.314, 0.001, 12.904], [5.188, 7.811, 18.964], [1.242, 4.114, 17.374], [0.15, 1.644, 20.053], [5.299, 2.599, 18.605], [7.053, 2.762, 20.59], [2.014, 5.114, 18.92], [7.123, 2.815, 13.757], [7.744, 0.825, 10.754], [5.37, 1.983, 11.93], [5.202, 5.31, 18.948], [7.837, 4.425, 18.495], [0.642, 1.623, 15.914]]}, "structure_after_r2SCAN": {"cell_angstrom": [10.5, 10.5, 30.0], "elements": "O Si O O Si O O O Si O O O Si Si O O Si O O Si Si Si O O O O O O O Si Si O O Si O Si Si O Si O O O O O O O Si O O Si O Si O Si O Si O O O Si O O O Si O O Si Si O O O O O O Hf O O Hf O Hf O Hf O O Hf O O O O O O Hf O O Hf Hf O O Hf O Hf O O O O O O Hf Hf Hf O Hf O Hf Hf O Hf O O O O Hf O O O Hf Hf O O Hf O O O Hf O O Hf O O O Hf O O O V O V O O O O O Be V O Be O O O Be Be V V O O O V Be O O O O O O O O Be", "tags": "111010011110011110000000011011011100110100001000111110100110100100001011222122221211212122112121111122112111112221121122112212211222121112221221111111111111111111111111111111111", "positions_angstrom": [[1.042, 9.296, 13.811], [9.931, 9.386, 13.802], [5.938, 6.101, 9.318], [5.727, 4.44, 7.44], [4.274, 8.664, 11.506], [9.86, 3.636, 6.041], [4.069, 10.345, 7.779], [9.47, 9.304, 10.647], [2.058, 2.968, 13.332], [6.902, 3.684, 9.741], [5.423, 8.196, 12.604], [3.89, 1.062, 5.437], [5.192, 7.603, 6.225], [6.152, 1.897, 13.367], [0.917, 4.873, 10.163], [3.118, 6.012, 9.463], [1.496, 6.185, 9.448], [2.062, 2.992, 5.789], [9.553, 6.292, 6.199], [6.739, 4.906, 8.598], [4.602, 10.347, 6.234], [10.162, 10.208, 6.666], [0.714, 2.523, 7.977], [4.682, 3.587, 5.352], [3.867, 2.398, 7.695], [8.007, 7.73, 17.027], [3.132, 1.929, 12.641], [0.279, 1.008, 5.869], [8.941, 2.379, 8.91], [9.71, 7.844, 10.087], [3.622, 2.554, 6.076], [0.802, 7.455, 10.22], [7.935, 5.736, 13.413], [9.132, 6.55, 12.594], [6.201, 0.14, 6.401], [4.479, 6.776, 9.068], [2.443, 8.491, 13.66], [10.519, 1.176, 10.563], [4.22, 1.172, 8.721], [3.371, 1.506, 10.05], [7.399, 4.626, 5.464], [4.439, 8.884, 5.527], [8.222, 4.952, 7.912], [5.248, 6.187, 5.43], [5.8, 1.184, 9.277], [1.017, 6.368, 7.906], [5.783, 4.693, 5.848], [9.318, 7.638, 8.534], [2.462, 7.075, 14.339], [0.112, 4.395, 11.495], [1.413, 5.365, 15.949], [4.035, 1.328, 11.515], [2.706, 4.352, 13.827], [8.778, 4.847, 6.365], [10.634, 8.047, 17.215], [7.301, 9.563, 6.904], [8.658, 9.953, 6.125], [0.981, 3.251, 12.173], [2.807, 8.318, 12.069], [10.303, 7.266, 7.29], [0.484, 2.921, 16.736], [10.142, 0.188, 8.221], [4.367, 7.405, 7.595], [9.283, 0.295, 11.209], [7.586, 9.566, 8.507], [0.325, 8.695, 6.636], [10.347, 1.604, 8.988], [0.586, 2.57, 6.361], [9.148, 3.943, 11.1], [6.732, 8.081, 6.502], [6.417, 0.323, 13.604], [4.544, 8.078, 10.062], [9.338, 9.702, 22.318], [5.839, 6.979, 22.518], [2.34, 8.453, 23.904], [7.755, 0.284, 20.625], [4.081, 2.057, 24.327], [0.586, 0.617, 22.797], [5.832, 4.45, 22.321], [0.586, 5.866, 22.804], [2.091, 2.446, 19.028], [5.841, 8.452, 23.908], [7.568, 5.523, 20.579], [9.038, 4.192, 15.518], [7.587, 0.615, 22.805], [1.316, 0.318, 16.342], [7.585, 2.055, 24.332], [3.27, 3.762, 16.736], [0.589, 9.748, 24.271], [2.337, 6.978, 22.516], [10.649, 4.748, 18.29], [9.388, 4.139, 20.186], [2.336, 1.729, 22.512], [7.426, 8.254, 20.41], [9.333, 3.202, 23.908], [2.281, 9.421, 20.247], [4.05, 0.368, 20.696], [6.062, 8.613, 15.192], [5.042, 3.032, 16.344], [2.368, 7.874, 18.816], [2.333, 3.201, 23.905], [7.592, 9.748, 24.281], [0.519, 3.086, 20.793], [0.614, 5.594, 20.652], [4.088, 7.309, 24.327], [2.789, 10.453, 18.577], [4.151, 3.098, 20.385], [5.873, 4.195, 20.143], [7.584, 1.458, 18.936], [4.076, 6.867, 19.133], [0.585, 2.054, 24.328], [4.087, 5.866, 22.802], [9.338, 6.979, 22.517], [4.052, 1.566, 19.036], [2.278, 4.068, 20.296], [9.336, 1.732, 22.515], [0.685, 6.795, 18.951], [9.339, 7.938, 13.38], [4.091, 9.751, 24.279], [0.59, 7.306, 24.332], [3.228, 8.842, 16.57], [9.246, 9.189, 20.264], [5.844, 9.7, 22.322], [5.837, 1.728, 22.518], [9.602, 2.389, 18.927], [9.34, 8.452, 23.905], [7.586, 5.864, 22.806], [4.147, 1.234, 16.843], [0.589, 8.327, 20.449], [4.086, 0.615, 22.802], [7.576, 4.497, 24.282], [2.343, 9.7, 22.318], [4.065, 8.311, 20.584], [5.833, 3.203, 23.907], [0.64, 0.414, 20.498], [8.912, 10.023, 18.331], [5.765, 9.423, 20.228], [9.327, 4.452, 22.324], [7.591, 7.305, 24.333], [2.333, 4.45, 22.322], [7.334, 6.828, 18.845], [0.579, 4.497, 24.278], [4.082, 4.5, 24.279], [4.055, 5.595, 20.69], [2.888, 10.374, 16.8], [9.272, 7.246, 19.264], [7.72, 4.368, 14.473], [5.862, 0.366, 18.84], [10.462, 5.622, 12.612], [6.389, 4.467, 15.493], [8.079, 2.199, 16.978], [1.378, 2.116, 14.473], [6.507, 2.197, 10.315], [9.215, 3.434, 17.282], [9.329, 9.628, 15.327], [2.236, 5.619, 14.482], [8.793, 6.867, 11.038], [5.124, 2.338, 14.513], [4.447, 10.28, 11.559], [7.128, 0.191, 9.392], [8.502, 3.432, 9.857], [5.434, 9.342, 13.954], [9.229, 8.884, 16.928], [3.672, 9.52, 14.18], [9.436, 0.102, 12.833], [5.674, 8.044, 18.658], [1.655, 4.304, 17.155], [0.662, 1.866, 19.766], [5.73, 2.821, 18.318], [7.524, 2.971, 20.282], [2.474, 5.339, 18.607], [7.45, 2.892, 13.531], [7.783, 0.826, 10.726], [5.549, 2.103, 11.782], [5.679, 5.53, 18.645], [8.278, 4.593, 18.158], [0.986, 1.727, 15.806]]}, "run_times": ["melt and quench of 2 cells with the learned potential PET-MAD, 64 runs (177 atoms): 2,160 to 5,797 s each on 4 vCPUs (AMD EPYC, Intel Xeon).", "r²SCAN relaxation, 128 runs (177 atoms): 133 to 955 s each on 16 vCPUs (AMD EPYC, Intel Xeon).", "HSE06 single point, 4 runs (177 atoms): 702 to 1,275 s each on 16 vCPUs (AMD EPYC, Intel Xeon)."]}